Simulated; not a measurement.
{"formula": "Ag8SiS6", "space_group": "Pna2_1", "property": "orbital make-up of the electronic states", "method": {"name": "r²SCAN, with Löwdin's projections of the states", "program": "our DFT code", "known_error": "In our tests on 61 crystals, our DFT code and VASP agreed within 0.05 eV on a centre and 1 point on a share nine times in ten, but another choice of orbitals often changes a share by 10 to 60% of itself, and typically moves a centre by 0.1 eV, or by 0.3 for an early metal's d and 0.7 for a metal's p."}, "notes": ["Our DFT code projects the states on free atoms' orbitals, made orthogonal by Löwdin's method, and our own script averages over energy, so counts and shares are approximate.", "A shell's centre is the mean energy of the middle 80% of its filled states, over all its element's atoms, and its marks are the means around their 10% and 90% points. Its count includes its share of the bonds, so a formally empty shell has one too.", "Energies are from the valence-band top, and states are counted down to −12 eV, or −17 for Si 3p and S 3p. A shell may have gaps between its marks, so its centre is a mean and needn't be a level. Weight in a distant band can pull a mark far out, and the centre too.", "The shares of the highest filled and the lowest empty state are means over any states that are degenerate with them. Those within 0.3 eV can differ, since a flatter band nearby can outweigh that state.", "The remaining notes are on the crystal's structure and ground state.", "r²SCAN puts Cu's and Ag's filled d levels too high, so such a compound's gap is typically 0.6 to 1.1 eV too narrow, and can close."], "caution": "Some of these results are doubtful; see the notes after them.", "values": {"filled_shells": {"Ag 4d": {"electrons_per_atom": 9.8, "centre_eV": -3.41, "lower_mark_eV": -4.8, "upper_mark_eV": -1.8}, "Si 3p": {"electrons_per_atom": 2.2, "centre_eV": null, "lower_mark_eV": null, "upper_mark_eV": -2.4}, "S 3p": {"electrons_per_atom": 4.9, "centre_eV": -3.19, "lower_mark_eV": -5.7, "upper_mark_eV": -0.5}}, "shares_within_0.3_eV_of_the_valence_band_top_percent": {"S 3p": 58, "Ag 4d": 35, "the rest": 6}, "shares_within_0.3_eV_of_the_conduction_band_bottom_percent": {"S 3p": 21, "Ag 4d": 13, "the rest": 66}, "shares_of_the_highest_filled_state_percent": {"S 3p": 61, "Ag 4d": 34, "the rest": 4}, "shares_of_the_lowest_empty_state_percent": {"S 3p": 15, "Ag 4d": 14, "the rest": 71}}, "structure": {"cell": {"a": 15.086, "b": 7.465, "c": 10.569}, "sites": [["Ag", "4a", 0.0124, 0.0159, 0], ["Ag", "4a", 0.0614, 0.2336, 0.2249], ["Ag", "4a", 0.0683, 0.5719, 0.9067], ["Ag", "4a", 0.0888, 0.608, 0.5811], ["Ag", "4a", 0.1326, 0.2696, 0.7566], ["Ag", "4a", 0.2242, 0.0029, 0.9704], ["Ag", "4a", 0.231, 0.8769, 0.5771], ["Ag", "4a", 0.2402, 0.6304, 0.7919], ["Si", "4a", 0.1233, 0.7325, 0.2379], ["S", "4a", 0.0075, 0.728, 0.1216], ["S", "4a", 0.1134, 0.8259, 0.7562], ["S", "4a", 0.1203, 0.2692, 0.994], ["S", "4a", 0.1215, 0.5024, 0.3589], ["S", "4a", 0.1277, 0.9646, 0.3581], ["S", "4a", 0.2359, 0.7283, 0.1165]], "relaxed_in": "r²SCAN", "starting_structure": "a calculated one from the Materials Project"}, "ground_state": {"method": "r²SCAN", "program": "our DFT code", "energy_above_hull_meV_per_atom": 0, "magnetic_order": "none"}, "notes_on_the_results": {"notes": ["Part of Si 3p lies far down, among the s bands, which pull its lower mark down to −13.3 eV, and can pull its centre too, which comes out at −7.36 eV, so neither is given as a value.", "The rest of the states lies in shells that aren't named, such as most elements' outer s, or in no orbital, as between the atoms. At the conduction-band bottom it is so large that the named shells are a poor description. Most metals' empty p shells aren't projected on, so their neighbours' counts and shares take in part of that weight."]}, "run_times": {"this_property": ["Our DFT code, r²SCAN single point with density of states (60 atoms, 36 k-points, 192-point k-mesh for the density of states): 14 min on 16 vCPUs (AMD EPYC)."]}}